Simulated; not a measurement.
{"formula": "AuAlSn", "space_group": "P4/nmm", "property": "plasma frequency and Fermi velocity", "method": {"name": "r²SCAN", "program": "The DFT code and BoltzTraP2 26.3.1", "known_error": "In our tests on 28 metals, its plasma frequencies missed the measured ones by 13% in the median and were mostly too high, most of all in the magnets Fe and FeSn, at 1.7 and 2.6 times the measured."}, "notes": ["BoltzTraP2 interpolated the bands from 390 irreducible k-points. The sums over the Fermi surface are at 300 K, without spin–orbit coupling. The plasma frequency is Drude's, unscreened. All electrons are taken to have one mean free path λ, which isn't calculated. Correlations that make electrons heavier are left out.", "The remaining notes are on the crystal's structure and ground state.", "r²SCAN puts grey tin, the reference for Sn, about 0.1 eV per atom too far below white tin, the metal (against the real difference in Mehl et al., arXiv:2010.07168). So a metal's formation energy can be about 0.1 eV too high for each Sn atom, as our fit to measured intermetallics also finds, with a wide scatter. That changes its energy above the hull only where elemental Sn is a competing phase."], "values": {"plasma_frequency_eV": 6.06, "rms_fermi_velocity_1e5_m_per_s": 9.71, "resistivity_times_mean_free_path_1e-16_ohm_m2": 13.8, "lowest_plasma_frequency_eV": 5.89, "highest_plasma_frequency_eV": 6.14, "resistivity_times_mean_free_path_along_best_axis_1e-16_ohm_m2": 13.5, "resistivity_times_mean_free_path_along_worst_axis_1e-16_ohm_m2": 14.5}, "structure": {"origin_choice": 2, "cell": {"a": 4.513, "c": 6.317}, "sites": [["Au", "2c", 0.25, 0.25, 0.2065], ["Al", "2a", 0.75, 0.25, 0], ["Sn", "2b", 0.75, 0.25, 0.5]], "relaxed_in": "r²SCAN", "starting_structure": "a calculated one from the Alexandria database"}, "ground_state": {"method": "r²SCAN", "program": "dft", "energy_above_hull_meV_per_atom": 56, "magnetic_order": "none"}, "notes_on_the_results": {"notes": ["The plasma frequency is 6.14 eV in the ab plane and 5.89 along c, with a root mean square of 6.06. On their own k-mesh, these sums have 0.32 states per eV and atom at the Fermi level.", "The resistivity times λ is 13.5 × 10⁻¹⁶ Ω m² in the ab plane and 14.5 along c, with a harmonic mean of 13.8."]}, "run_times": {"this_property": ["r²SCAN single point with band energies, 2 runs (6 atoms, 360 k-points): 9 s (bands at 72 k-points) and 9 s (bands at 168 k-points) on 4 vCPUs (AMD EPYC).", "r²SCAN single point with band energies, 3 runs (6 atoms, 360 k-points): from 7 s (bands at 390 k-points) to 8 s (bands at 320 k-points) on 16 vCPUs (AMD EPYC), summing to 23 s.", "BoltzTraP2, band interpolation and Boltzmann transport, 3 runs (6 atoms, 4 bands): from 6 s (390 irreducible k-points) to 12 s (168 irreducible k-points) on 4 vCPUs (AMD EPYC), summing to 25 s.", "Together these used 9.0 vCPU-minutes."]}}